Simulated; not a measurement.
{"formula": "Sc3Zr3NiTe2", "space_group": "P-62m", "property": "optical response and colour of a metal", "method": {"name": "r²SCAN", "program": "dft", "known_error": "In our tests on 21 metals, its reflectance near 633 nm missed the measured one by 4 percentage points in the median, but by 19 to 28 in copper, TiN and AuAl₂, and in an earlier test by 38 in VN."}, "notes": ["The spectrum is that of independent particles, without local fields or spin–orbit coupling. The free electrons' damping isn't calculated, but taken as 0.1 eV. The transitions between bands are smeared by 0.1 eV, and their lifetimes, which would smooth peaks and dips, are left out.", "A reflectance is a flat surface's at normal incidence, and the colour is that of its mirror reflection in daylight. They and ε are means over polarisations. The film is free-standing and has that mean ε, and the sunlight is AM1.5G. The sphere is far smaller than the wavelength, and a value for a range is a mean over photon energy.", "The lowest plasmon is taken as the first energy at which ε₁ rises through zero with an ε₂ under 2, or under 5 if that zero is sharp. The strongest peak of energy loss can lie far higher. Over 8 eV ε₁ often grazes zero, so the plasmon can be many eV wide, and another zero could have counted. Its energy hasn't been tested against measurement."], "values": {"unscreened_plasma_energy_of_free_electrons_eV": 2.89, "least_unscreened_plasma_energy_over_polarisations_eV": 1.93, "polarisation_of_plasmon_and_onset": "along c", "lowest_plasmon_eV": 16.52, "interband_onset_eV": null, "reflectance_percent": {"450 nm": 45, "550 nm": 44, "633 nm": 51, "650 nm": 52}, "permittivity_at_633_nm": {"ε1": -0.33, "ε2": 16}, "interband_ε2": {"0.5 eV": 55, "0.75 eV": 34, "1 eV": 31, "1.25 eV": 28, "1.5 eV": 19, "2 eV": 15, "3 eV": 13, "5 eV": 10}, "plasmonic_quality_−ε1/ε2_at_633_nm": 0.02, "colour_CIELAB": {"L*": 73, "a*": 6, "b*": 1, "C*": 6}, "sunlight_absorbed_by_an_opaque_piece_percent": 48, "daylight_through_a_10_nm_film_percent": 32, "width_of_hyperbolic_range_eV": 0.0, "absorption_of_a_small_sphere_in_water_um2_per_um3": {"400 to 700 nm": 16, "700 to 1350 nm": 6.0}, "mean_interband_ε2_from_800_to_2500_nm": 33}, "structure": {"cell": {"a": 7.761, "c": 3.732}, "sites": [["Sc", "3f", 0.398, 0, 0], ["Zr", "3g", 0.7644, 0, 0.5], ["Ni", "1a", 0, 0, 0], ["Te", "2d", "1/3", "2/3", 0.5]], "relaxed_in": "r²SCAN", "starting_structure": "a calculated one from the Open Quantum Materials Database"}, "ground_state": {"method": "r²SCAN", "program": "dft", "energy_above_hull_meV_per_atom": 10, "magnetic_order": "none"}, "notes_on_the_results": {"notes": ["The free electrons' plasma energy is 2.89 eV (1.9 across c and 4.2 along c). The plasmon is given for light polarised along c, where the crystal conducts best. That polarisation's ε₁ first rises through zero at 1.01 eV, but with an ε₂ of 25 that is too damped to count as a plasmon. The lowest zero that is sharp, or has little loss, is the plasmon at 16.52 eV.", "Up to 8 eV, the mean ε₂ of the transitions between bands has local peaks of 57 at 0.5 eV and 11 at 5.1 eV. For light polarised along c, the ε₂ of the transitions between bands is already over 1 at 0.3 eV, the lowest energy that is looked at, so no onset is given. A clear window, in which it stays under 1 just above the plasmon, is looked for only where the plasmon lies under 5 eV.", "At 633 nm, by axis, ε is 2.5 + 16i across c and −5.9 + 16i along c. Depending on the polarisation, it reflects 48% across c and 58% along c, a contrast of 11 points by the unrounded values.", "The absorption of a small sphere of it in water has no strong, clear peak between 0.5 and 5 eV, but rises to 42 μm² per μm³ by 5 eV. The sphere's plasmon needs ε₁ near −3.5 and a small ε₂.", "From 1.50 eV to 2.31 eV, ε₁ is negative for one polarisation and positive for another, and that is the widest of several such stretches. But to count as hyperbolic it has to be larger in size than ε₂ in both, and no such range is 0.05 eV wide. Within that stretch it comes nearest at 2.18 eV, where ε is 5.2 + 14i across c and −3.5 + 9.8i along c."]}, "run_times": {"this_property": ["r²SCAN single point with independent-particle optics (9 atoms, 432 k-points, 153 bands, k·p interpolation between the k-points): 1.9 min on 4 vCPUs (AMD EPYC)."]}}